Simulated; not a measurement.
{"formula": "C12H12ClNO5", "space_group": "P2_1", "property": "band gap", "method": {"name": "HSE06, without phonons or spin–orbit coupling, but for the values that name the coupling", "program": "dft", "known_error": "In our tests on crystals of molecules or rare-gas atoms, HSE06's gap was 2 to 4.6 eV narrower than our G₀W₀'s and 3.8 narrower than one measured band gap, though 0.3 above one edge of absorption."}, "notes": ["Coordinates of k are in the reciprocal axes of the conventional cell."], "structure": {"cell": {"a": 8.525, "b": 5.688, "c": 12.7, "beta": 104.7}, "sites": [["C", "2a", 0.0499, 0, 0.3222], ["C", "2a", 0.074, 0.2627, 0.1641], ["C", "2a", 0.1084, 0.0504, 0.2205], ["C", "2a", 0.1089, 0.2022, 0.4053], ["C", "2a", 0.1356, 0.4818, 0.7016], ["C", "2a", 0.1317, 0.3051, 0.0729], ["C", "2a", 0.2032, 0.8826, 0.1856], ["C", "2a", 0.2247, 0.1342, 0.0391], ["C", "2a", 0.2609, 0.9229, 0.0943], ["C", "2a", 0.3606, 0.361, 0.5149], ["C", "2a", 0.3892, 0.662, 0.7814], ["C", "2a", 0.4462, 0.8466, 0.7144], ["H", "2a", 0.0017, 0.3958, 0.1909], ["H", "2a", 0.0343, 0.7028, 0.3932], ["H", "2a", 0.1045, 0.4686, 0.0283], ["H", "2a", 0.2331, 0.7209, 0.231], ["H", "2a", 0.2935, 0.5243, 0.5168], ["H", "2a", 0.3346, 0.7925, 0.0669], ["H", "2a", 0.3369, 0.0426, 0.4382], ["H", "2a", 0.4036, 0.8095, 0.6276], ["H", "2a", 0.4032, 1.021, 0.7289], ["H", "2a", 0.4293, 0.4868, 0.7658], ["H", "2a", 0.4277, 0.7002, 0.8683], ["H", "2a", 0.4213, 0.3466, 0.2642], ["O", "2a", 0.0213, 0.3542, 0.4259], ["O", "2a", 0.1177, 0.7888, 0.369], ["O", "2a", 0.197, 0.3124, 0.6702], ["O", "2a", 0.2122, 0.6616, 0.7566], ["O", "2a", 0.4967, 0.8327, 0.439], ["N", "2a", 0.2728, 0.188, 0.4515], ["Cl", "2a", 0.297, 0.1861, 0.925]], "relaxed_in": "r²SCAN+rVV10", "starting_structure": "a measured one from the Crystallography Open Database"}, "values": {"band_gap_eV": 4.77, "gap_type": "direct", "valence_top_at": "zone-boundary point k = (0.5, 0, 0)", "conduction_bottom_at": "zone-boundary point k = (0.5, 0, 0)", "least_direct_gap_eV": 4.77, "band_gap_with_spin_orbit_eV": 4.77}, "ground_state": {"method": "r²SCAN+rVV10", "program": "dft", "energy_above_hull_meV_per_atom": 249, "band_gap_eV": 3.73, "magnetic_order": "none"}, "notes_on_the_results": {"notes": ["Spin–orbit coupling doesn't change the gap in r²SCAN on this structure, and so is taken not to change HSE06's.", "The remaining notes are on the crystal's structure and ground state.", "Its volume ends 9% smaller than in the measured structure from which it began. The calculation leaves out thermal and zero-point expansion."]}, "run_times": {"this_property": ["HSE06 single point with band energies (62 atoms, 12 k-points, bands at 6 k-points): 52 s on 16 vCPUs (Intel Xeon).", "r²SCAN single point, 2 runs (62 atoms): 12 s (18 k-points) and 31 s (72 k-points) on 16 vCPUs (Intel Xeon).", "r²SCAN single point with band energies, 2 runs (62 atoms, 18 k-points): 16 s (bands at 5 k-points) and 66 s (bands at 55 k-points) on 16 vCPUs (Intel Xeon).", "r²SCAN+SOC single point with band energies (62 atoms, 18 k-points, with a search for the band edges over many further k-points): 4.0 min on 16 vCPUs (Intel Xeon).", "Together these used 1.9 vCPU-hours.", "Of these, the runs added for a study of the band edges with spin–orbit coupling (methods run: r²SCAN, r²SCAN+SOC) used 97 vCPU-minutes.", "A calculation may also rest on runs that weren't added for it."]}}